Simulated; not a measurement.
{"formula": "YCu2ScTe4", "space_group": "P2/m", "property": "relaxed structure and formation energy", "method": {"name": "r²SCAN+rVV10", "program": "dft", "known_error": "On compounds with a large volume per atom in our tests, it missed measured formation enthalpies by 0.06 eV per atom and volumes by 1.7% on average. Its competing phases and elements may have used any of our builds. Put on one zero, their energies agreed within 0.13 meV per atom in nine of ten, but about one magnetic run in fifty ended in another state."}, "notes": ["A learned potential took the relaxation's first steps, and DFT finished it. No distortion of lower symmetry was looked for, except any that an order of spins or orbitals brings, so the crystal may be unstable against one.", "The values with spin–orbit coupling rest on a further run, with no atom moved. All the others leave it out.", "The hull is built from a list of measured and predicted phases of these elements, in the same method. Most of those were relaxed by a learned potential and then loosely by DFT, which in a few left the potential's cell as it was.", "In our tests the cohesive energies of 22 transition metals missed by 0.4 eV per atom on average, and a compound carries its elements' errors in proportion.", "A label such as Te1 counts that element's sites, in the structure's order.", "Our list of phases has no other structure of this formula, so none was compared.", "r²SCAN+rVV10 puts Cu's and Ag's filled d levels too high, so such a compound's gap is typically 0.6 to 1.1 eV too narrow, and can close.", "With spin–orbit coupling a gap in r²SCAN+rVV10 is usually too narrow, so it needn't be nearer the real one than the gap without."], "caution": "Some of these results are doubtful; see the notes after them.", "structure": {"cell": {"a": 6.823, "b": 4.247, "c": 7.403, "beta": 92.5}, "sites": [["Y", "1a", 0, 0, 0], ["Cu", "2m", 0.3754, 0, 0.3522], ["Sc", "1f", 0, 0.5, 0.5], ["Te", "2m", 0.245, 0, 0.6725], ["Te", "2n", 0.2621, 0.5, 0.1811]], "relaxed_in": "r²SCAN+rVV10", "before_relaxation": {"source": "a calculated one, made by putting other elements into a structure from the Materials Project or the Crystallography Open Database and relaxing it with the learned potential PET-OMat", "space_group": "P2/m", "cell": {"a": 6.867, "b": 4.283, "c": 7.494, "beta": 92.38}, "sites": [["Y", "1a", 0, 0, 0], ["Cu", "2m", 0.3744, 0, 0.3519], ["Sc", "1f", 0, 0.5, 0.5], ["Te", "2m", 0.2432, 0, 0.6722], ["Te", "2n", 0.2578, 0.5, 0.181]]}}, "values": {"formation_energy_eV_per_atom": -0.972, "energy_above_hull_meV_per_atom": 29, "cohesive_energy_eV_per_atom": 4.33, "band_gap_eV": 0.31, "gap_is_direct": false, "least_direct_gap_eV": 0.73, "density_g_per_cm3": 5.98, "volume_Å3_per_atom": 26.79, "magnetic_order": "none", "formation_energy_with_spin_orbit_eV_per_atom": -0.963, "band_gap_with_spin_orbit_eV": 0.11, "least_direct_gap_with_spin_orbit_eV": 0.53, "dimensions_of_bonding": 3, "is_polar": false, "nearest_neighbours_Å": {"Cu–Te": 2.57, "Sc–Te": 2.96, "Y–Te": 3.0}, "neighbours": {"Y": "6 Te (2 at 3.00 and 4 at 3.05 Å) [YTe₆ octahedron]", "Cu": "4 Te (3 at 2.57 and 1 at 2.60 Å) and 1 Cu at 2.71 Å [CuTe₄ tetrahedron, angles 104 to 117°]", "Sc": "6 Te (4 at 2.96 and 2 at 3.02 Å) [ScTe₆ octahedron]", "Te1": "2 Cu at 2.57 and 2.60 Å (63° apart), 2 Sc at 2.96 Å and 1 Y at 3.00 Å", "Te2": "2 Cu at 2.57 Å (111° apart), 1 Sc at 3.02 Å and 2 Y at 3.05 Å"}, "shortest_distances_of_other_pairs_Å": {"Cu–Sc": 3.54, "Y–Cu": 3.57}, "lowest_mixture_of_other_formulas": [{"formula": "Cu7Te4", "space_group": "P-3m1", "share_of_atoms": 0.344, "formation_energy_eV_per_atom": -0.071, "structure_is_from": "OQMD"}, {"formula": "Sc2Te3", "space_group": "Fddd", "share_of_atoms": 0.312, "formation_energy_eV_per_atom": -1.442, "structure_is_from": "the Materials Project"}, {"formula": "Y2Te3", "space_group": "Fddd", "share_of_atoms": 0.312, "formation_energy_eV_per_atom": -1.685, "structure_is_from": "the Materials Project"}, {"formula": "Cu", "share_of_atoms": 0.031}], "energy_above_that_mixture_meV_per_atom": 29}, "notes_on_the_results": {"notes": ["With a gap as narrow as this crystal's, r²SCAN+rVV10 can put the wrong valley lowest, as it does in Ge.", "Through its 6 Te, Y shares edges with 2 Y, 2 Cu and 4 Sc, and corners with 8 Cu. Through its 4 Te, Cu shares edges with 1 Y, 1 Cu and 2 Sc, and corners with 4 Y, 2 Cu (Cu–Te–Cu 111°) and 2 Sc. Through its 6 Te, Sc shares edges with 4 Y, 4 Cu and 2 Sc, and corners with 4 Cu.", "The formation energy is relative to hcp Y (ferromagnetic in r²SCAN+rVV10, unlike the real metal; the moments lower that metal by about 40 meV per Y atom), fcc Cu, hcp Sc (ferromagnetic in r²SCAN+rVV10, unlike the real metal; the moments lower that metal by about 40 meV per Sc atom) and trigonal Te.", "No moments survive from a start with parallel spins.", "The band gap is indirect, from Γ to the zone-boundary point k = (0.5, 0.5, −0.5). The least direct gap lies at Γ. Here k is in the reciprocal axes of the conventional cell."]}, "run_times": {"relaxation_and_ground_state": ["The learned potential PET-MAD, first guess at the structure, which DFT may not use (8 atoms): 11 s on 4 vCPUs (Intel Xeon).", "r²SCAN+rVV10 single point, 6 runs (8 atoms): from 6 s (54 k-points, spin-polarised, light settings) to 16 s (180 k-points) on 4 vCPUs, summing to 60 s.", "r²SCAN+rVV10 relaxation (8 atoms, 90 k-points, 5 steps): 14 s on 4 vCPUs (Intel Xeon 6975P-C).", "r²SCAN+rVV10 single point with band energies (8 atoms, 120 k-points, bands at 155 k-points): 11 s on 16 vCPUs (Intel Xeon).", "r²SCAN+rVV10 single point with band energies (8 atoms, 120 k-points, bands at 10 k-points): 21 s on 4 vCPUs (Intel Xeon Platinum 8375C).", "r²SCAN+rVV10+SOC single point with band energies (8 atoms, 54 k-points, bands at 13 k-points): 31 s on 4 vCPUs (Intel Xeon 6975P-C).", "r²SCAN+rVV10+SOC single point with band energies (8 atoms, 54 k-points, with a search for the band edges over many further k-points): 3 s on one H100 GPU.", "Together these used 12 vCPU-minutes and 3 s of an H100."]}}